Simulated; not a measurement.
{"formula": "V4MoMn", "space_group": "P4/mmm", "property": "plasma frequency and Fermi velocity", "method": {"name": "r²SCAN", "program": "The DFT code and BoltzTraP2 26.3.1", "known_error": "In our tests on 28 metals, its plasma frequencies missed the measured ones by 13% in the median and were mostly too high, most of all in the magnets Fe and FeSn, at 1.7 and 2.6 times the measured."}, "notes": ["BoltzTraP2 interpolated the bands from 364 irreducible k-points. The sums over the Fermi surface are at 300 K, without spin–orbit coupling. The plasma frequency is Drude's, unscreened. All electrons are taken to have one mean free path λ, which isn't calculated. Correlations that make electrons heavier are left out.", "These are the figures of the magnetic order that is given, and can change much with that order.", "The remaining notes are on the crystal's structure and ground state.", "r²SCAN can give a metal moments that are too large, or that the real one lacks, and can choose the wrong order."], "structure": {"cell": {"a": 2.986, "c": 9.028}, "sites": [["V", "2g", 0, 0, 0.3391], ["V", "2h", 0.5, 0.5, 0.1701], ["Mo", "1a", 0, 0, 0], ["Mn", "1d", 0.5, 0.5, 0.5]], "relaxed_in": "r²SCAN", "starting_structure": "a calculated one from the Open Quantum Materials Database"}, "values": {"plasma_frequency_eV": 4.87, "rms_fermi_velocity_1e5_m_per_s": 3.64, "resistivity_times_mean_free_path_1e-16_ohm_m2": 8.55, "lowest_plasma_frequency_eV": 2.67, "highest_plasma_frequency_eV": 5.66, "resistivity_times_mean_free_path_along_best_axis_1e-16_ohm_m2": 6.31, "resistivity_times_mean_free_path_along_worst_axis_1e-16_ohm_m2": 29.4}, "ground_state": {"method": "r²SCAN", "program": "dft", "energy_above_hull_meV_per_atom": 28, "magnetic_order": "antiferromagnetic"}, "notes_on_the_results": {"notes": ["The plasma frequency is 5.66 eV in the ab plane and 2.67 along c, with a root mean square of 4.87. On their own k-mesh, these sums have 0.92 states per eV and atom at the Fermi level.", "The resistivity times λ is 6.31 × 10⁻¹⁶ Ω m² in the ab plane and 29.4 along c, with a harmonic mean of 8.55."]}, "run_times": {"this_property": ["r²SCAN single point with band energies, 5 runs (12 atoms, 576 k-points, spin-polarised): from 20 s (bands at 63 k-points) to 54 s (bands at 364 k-points) on 16 vCPUs (AMD EPYC), summing to 2.9 min.", "BoltzTraP2, band interpolation and Boltzmann transport, 3 runs (12 atoms, 30 bands): from 7 s (63 irreducible k-points) to 9 s (364 irreducible k-points) on 4 vCPUs (Intel Xeon), summing to 23 s.", "Together these used 48 vCPU-minutes."]}}